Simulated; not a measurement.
{"formula": "HfTaFeCo", "space_group": "F-43m", "property": "magnetic moments under pressure", "method": {"name": "r²SCAN, from cells of slightly less and more volume with the shape and atoms relaxed, at 0 K", "program": "dft", "known_error": "In our tests of r²SCAN on three strongly magnetic metals, the net moment's fall with pressure was within 12% of the measured one in two of them, but three times too small in YFe₂, and in 29 crystals whose d ln m/d ln V was 1 or more, another meta-GGA found no magnetic order in half, and typically differed by a factor of two in the rest."}, "notes": ["The values leave out spin–orbit coupling.", "The remaining notes are on the crystal's structure and ground state.", "r²SCAN puts the magnetic metals Cr, Fe and Co too low in energy beside many of their compounds, so one that has been made can seem unstable, most of all where that element is among its competing phases.", "r²SCAN can give a metal moments that are too large, or that the real one lacks, and can choose the wrong order."], "values": {"log_moment_slope_with_log_volume": 2.19, "hydrostatic_bulk_modulus_GPa": 181}, "structure": {"cell": {"a": 6.217}, "sites": [["Hf", "4a", 0, 0, 0], ["Ta", "4b", 0.5, 0.5, 0.5], ["Fe", "4c", 0.25, 0.25, 0.25], ["Co", "4d", 0.75, 0.75, 0.75]], "relaxed_in": "r²SCAN", "starting_structure": "a calculated one from the Alexandria database"}, "ground_state": {"method": "r²SCAN", "program": "dft", "energy_above_hull_meV_per_atom": 86, "magnetic_order": "ferromagnetic"}, "notes_on_the_results": {"notes": ["With 2% less and more volume (steps of 0.02 in ln V), and the shape and atoms relaxed, in the same magnetic order, the pressure changes by +3.79 and −3.46 GPa, which is a bulk modulus of 181 GPa.", "The integral of the spin density's size, which is 0.96 μB per atom, changes by −4.25% when squeezed and by +4.51% when stretched, so d ln m/d ln V is 2.19. The net moment changes by −0.008 and +0.008 μB per formula unit."]}, "run_times": {"this_property": ["r²SCAN relaxation in a fixed cell, 3 runs (4 atoms, 15×15×15 k-mesh, spin-polarised, 1 step): 13 to 16 s each on 16 vCPUs (Intel Xeon), summing to 44 s."]}}